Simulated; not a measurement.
{"formula": "SrAgZnAl2", "space_group": "Imm2", "property": "plasma frequency and Fermi velocity", "method": {"name": "r²SCAN", "program": "The DFT code and BoltzTraP2 26.3.1", "known_error": "In our tests on 28 metals, its plasma frequencies missed the measured ones by 13% in the median and were mostly too high, most of all in the magnets Fe and FeSn, at 1.7 and 2.6 times the measured."}, "notes": ["BoltzTraP2 interpolated the bands from 322 irreducible k-points. The sums over the Fermi surface are at 300 K, without spin–orbit coupling. The plasma frequency is Drude's, unscreened. All electrons are taken to have one mean free path λ, which isn't calculated. Correlations that make electrons heavier are left out."], "structure": {"cell": {"a": 4.443, "b": 4.424, "c": 10.959}, "sites": [["Sr", "2a", 0, 0, 0], ["Ag", "2b", 0, 0.5, 0.2506], ["Zn", "2a", 0, 0, 0.6145], ["Al", "2a", 0, 0, 0.3792], ["Al", "2b", 0, 0.5, 0.7443]], "relaxed_in": "r²SCAN", "starting_structure": "a calculated one from the Alexandria database"}, "values": {"plasma_frequency_eV": 5.51, "rms_fermi_velocity_1e5_m_per_s": 7.45, "resistivity_times_mean_free_path_1e-16_ohm_m2": 12.7, "lowest_plasma_frequency_eV": 5.24, "highest_plasma_frequency_eV": 5.69, "resistivity_times_mean_free_path_along_best_axis_1e-16_ohm_m2": 12.1, "resistivity_times_mean_free_path_along_worst_axis_1e-16_ohm_m2": 13.4}, "ground_state": {"method": "r²SCAN", "program": "dft", "energy_above_hull_meV_per_atom": 60, "magnetic_order": "none"}, "notes_on_the_results": {"notes": ["The plasma frequency is 5.69 eV along c, 5.60 along b and 5.24 along a, with a root mean square of 5.51. On their own k-mesh, these sums have 0.45 states per eV and atom at the Fermi level.", "The resistivity times λ is 12.1 × 10⁻¹⁶ Ω m² along b, 12.8 along a and 13.4 along c, with a harmonic mean of 12.7."]}, "run_times": {"this_property": ["r²SCAN single point with band energies, 3 runs (5 atoms, 400 k-points): from 17 s (bands at 152 k-points) to 28 s (bands at 320 k-points) on 4 vCPUs (AMD EPYC), summing to 71 s.", "BoltzTraP2, band interpolation and Boltzmann transport, 2 runs (5 atoms, 4 bands): 8 s (322 irreducible k-points) and 9 s (152 irreducible k-points) on 4 vCPUs (AMD EPYC).", "Together these used 5.9 vCPU-minutes."]}}